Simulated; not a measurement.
{"material": "amorphous Si₆₂B₂₆Li₁₂ oxide", "nominal_atomic_percent": {"B": 9.67, "Li": 4.46, "O": 62.83, "Si": 23.05}, "how_its_cells_were_made": "The learned potential PET-MAD-S 1.6 cooled 6 melts of about 100 atoms (starting temperature 4300 to 4500 K) at 120 K/ps, with its pressure corrected to DFT's, to 45% of their starting temperature, and then to 300 K in a few ps. VASP, in r²SCAN+rVV10 without spin, then relaxed each glass's atoms and volume at 0 K. Springs kept the hot anions from pairing. So fast a quench leaves more disorder than a real glass has, and the composition may really crystallise or unmix.", "caution": "Some of these results are doubtful; see the notes after them.", "cells": 6, "density": {"method": "The volume that VASP's r²SCAN+rVV10 gave after the learned potential's quench.", "known_error": "It was 4% from the measured density (root mean square) in 45 oxide glasses and dense films.", "g_per_cm3": 2.27}, "thermal_conductivity": {"method": "Calculated by the harmonic theory of Allen and Feldman, in r²SCAN+rVV10 without spin, by our plane-wave PAW DFT code. That relaxed each cell's atoms again at its volume, to 0.003 eV/Å, and found its force constants by perturbation theory, at 500 eV and Γ. They were interpolated to 4×4×4 wavevectors, with the long-ranged forces of the Born charges. A mode's diffusivity sums its couplings to the others by the heat flux, and we gave that sum's delta function a Gaussian's standard deviation of 1.6 meV, which is four spacings of the lower half of the modes. The modes have Bose–Einstein statistics, and the structure is frozen at every temperature. Anharmonicity, the long free paths of sound waves, any electrons' heat and a film's interfaces are left out.", "known_error": "It usually reads low, and it failed its check on films. For about 55 bulk oxide glasses at room temperature, it gave a median 0.8 of the measured value, and 0.65 to 1.1 for eight in ten. About a quarter of those were measured as diffusivities, which we multiplied by our own heat capacities. For 19 oxide and nitride films the median was 0.8 too, but that range was 0.5 to 1.6, and it predicted the changes between one laboratory's films no better than assuming none. In–Zn and In–Ga–Zn oxides read 0.45 to 0.75, and no oxide of Hf or Zr could be checked. Other temperatures are nearly unchecked, and the cold values can be much lower still, as Si₃N₄'s was at 100 K.", "numerical_tests": "In tests on three to fourteen oxide cells each, other k-points, a higher cutoff or HSE06 moved the value at 300 K by under 2%. Twice the atoms moved Al₂O₃'s by 2%, and SiO₂'s by −1 ± 8%. VASP's force constants, with our own sum, agreed within 3% in two cells.", "cautions": ["Some of these results are doubtful; see the notes after them."], "at_300_k_w_per_m_k": 0.889, "its_standard_error_over_the_cells": 0.03, "by_cell_at_300_k_w_per_m_k": {"1": 0.913, "2": 0.938, "3": 0.952, "4": 0.918, "5": 0.832, "6": 0.782}, "thermal_diffusivity_at_300_k_mm2_per_s": 0.485, "by_temperature_w_per_m_k": {"100 K": 0.438, "150 K": 0.61, "200 K": 0.732, "250 K": 0.821, "300 K": 0.889, "400 K": 0.984, "500 K": 1.05, "600 K": 1.09}, "notes_on_the_results": {"cautions": ["In cell 6, some interpolated modes away from Γ are imaginary, and are left out."]}}, "minimum_thermal_conductivity": {"method": "Cahill and Pohl's formula, for comparison, with the speeds of sound from Voigt's averages of VASP's r²SCAN+rVV10 elastic constants. For those a learned potential proposed how the ions follow a strain.", "known_error": "For about 75 oxides and nitrides, the value at 300 K was a median 1.0 times the measured one, and 0.7 to 1.6 for eight in ten. Such cells' Young's moduli average about a fifth under the measured ones, so the speeds are probably a tenth low.", "longitudinal_and_transverse_speeds_km_per_s": [5.43, 3.28], "at_300_k_w_per_m_k": 1.1, "at_high_temperature_w_per_m_k": 1.2}, "thermodynamics": {"method": "Our harmonic sums over the same r²SCAN+rVV10 modes of our DFT code, at constant volume.", "known_error": "They weren't checked against measurements. They leave out anharmonicity, expansion, the glass transition and the configurational entropy.", "heat_capacity_j_per_g_k": {"100 K": 0.292, "150 K": 0.453, "200 K": 0.59, "250 K": 0.707, "300 K": 0.806, "400 K": 0.961, "500 K": 1.07, "600 K": 1.14}, "vibrational_entropy_at_300_k_j_per_k_and_mole_of_atoms": 14.0, "zero_point_energy_mev_per_atom": 109.0}, "vibrations": {"method": "Our sums over the same harmonic r²SCAN+rVV10 modes and Allen–Feldman diffusivities of our DFT code, with the cells pooled. A participation ratio is 1 where all atoms share a mode's energy equally.", "known_error": "They weren't checked against measurements. In four cells of various glasses, VASP's wavenumbers agreed within about 5 cm⁻¹ (root mean square). So small a cell describes the lowest band poorly, and overstates a localised mode's participation ratio.", "columns": ["per cent of the modes", "their mean diffusivity in mm²/s", "per cent of the conductivity at 300 K", "their mean participation ratio at Γ", "per cent of the infrared intensity at Γ, by the Born charges of every cell"], "by_wavenumber_per_cm": {"0 to 100": [6.5, 0.816, 18.7, 0.43, 0.1], "100 to 200": [11.4, 0.673, 26.2, 0.45, 0.6], "200 to 300": [11.0, 0.558, 19.6, 0.42, 1.4], "300 to 400": [11.7, 0.455, 15.1, 0.44, 3.4], "400 to 500": [11.2, 0.328, 9.1, 0.43, 7.3], "500 to 600": [6.2, 0.262, 3.3, 0.34, 4.1], "600 to 700": [6.4, 0.271, 2.9, 0.27, 3.2], "700 to 800": [6.1, 0.287, 2.4, 0.29, 3.7], "800 to 900": [5.3, 0.145, 0.8, 0.2, 6.1], "900 to 1000": [4.2, 0.089, 0.3, 0.12, 10.0], "1000 to 1100": [6.4, 0.169, 0.6, 0.15, 24.6], "1100 to 1200": [6.7, 0.228, 0.7, 0.19, 14.6], "1200 to 1300": [2.2, 0.177, 0.1, 0.1, 4.1], "1300 to 1400": [2.5, 0.191, 0.1, 0.07, 10.1], "1400 to 1500": [1.9, 0.191, 0.1, 0.06, 6.0], "1500 to 1600": [0.3, 0.106, 0.0, 0.03, 0.6], "2000 to 2100": [0.1, 0.014, 0.0, 0.02, 0.2]}}, "dielectric_response": {"method": "Perturbation theory in r²SCAN+rVV10 by our DFT code, on a shifted 2×2×2 mesh, with the ions' part from the harmonic modes at Γ. One soft mode can dominate that part in a cell, so these are medians over every cell.", "known_error": "These weren't themselves checked against measurements. In 356 oxide cells both constants were a median 2% above those of a method in VASP, whose static constant erred by about 25% against measured oxides. That one was 1.6 to 1.8 times too high for five of nine films with much La or Zr, and only 0.4 to 0.6 of the four highest measured constants, those of Nb₂O₅, SrTa₂O₆, LaLuO₃ and a bismuth borate.", "electronic_dielectric_constant": 2.28, "static_dielectric_constant": 4.56, "mean_born_charges_e": {"B": 2.27, "Li": 1.06, "O": -1.61, "Si": 3.23}}, "notes_on_the_results": {"caution": ["In these cells, as last relaxed in r²SCAN+rVV10 by our DFT code, boron has only two neighbours within 2 Å at 1 of 58 sites. The learned potential's fast quench often leaves such atoms, which a real glass needn't have. In r²SCAN+rVV10, cells with them typically have a harmonic mode at 1,800 to 2,100 cm⁻¹, which cells without them lack."]}, "run_times": ["r²SCAN+rVV10 relaxation, perturbation theory with a field and Allen–Feldman sums in our DFT code, 6 runs (99 to 100 atoms): 335 to 425 s each on 16 vCPUs (AMD EPYC)."]}